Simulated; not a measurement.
{"material": "amorphous Zr₀.₉Si₀.₁O₂ on monolayer MoS₂", "family": "amorphous insulators on monolayer channels", "design": {"channel": "MoS2", "host": "Zr", "guest": "Si", "share": 0.1, "nitrogen": 0}, "what": "one periodic stack of amorphous Zr₀.₉Si₀.₁O₂ and monolayer MoS₂, with two interfaces", "formula": "Mo12Zr33H8O78S24Si4", "method": "A stack is periodic, with one perfect trigonal prismatic sheet of 12 formula units between the two faces of a film of the insulator. The film was melted and quenched alone by the learned potential PET-MAD, with every mass set to 25 u, and four hydrogens on each face, which extra anions balance (two H₂O in an oxide). Restraints kept it within 21 Å, the anions apart, and each hydrogen on an anion near its face. That potential, with D3's dispersion, laid the sheet on the film and set the stack's height. Then r²SCAN+rVV10 relaxed its atoms for up to about eight steps at Γ, and r²SCAN at one other k-point lined up the sheet and the film's middle by the potentials at their atoms. The insulator's edges are medians over 6 cells of the glass alone, which PET-MAD quenched and r²SCAN relaxed. They are from PBE0 with 1/ε∞ of exact exchange, in one snapshot of PET-MAD's zero-point and 300 K vibrations. The sheet is cut from the 2H crystal, as r²SCAN+rVV10 relaxes that. Its edges are the free sheet's in HSE06, each moved as spin–orbit coupling moves r²SCAN's. The code is our DFT code, but for the crystal, the spin–orbit shifts and the glass's ε∞, which are VASP's.", "check_against_measurements": {"summary": "This method failed its check, against 20 barriers for holes by photoemission on MoS₂ and WS₂ of one or more layers. A change of insulator was 1.31 eV off (root mean square), where 0.5 was allowed and predicting no change gives 1.28. The values were 1.0 eV off, and the worst, one each of TiO₂ and ZnO, 2.5 eV. Three changes of channel on silica were 0.95 eV off, against 0.57. Six conduction edges by internal photoemission were from 0.4 eV too low to 1.4 eV too high. These figures are from before hydrogen was tethered to the anions in the melt. The channel's gap, which the barrier for electrons subtracts, is unchecked, as are the density, the permittivity and the bonds.", "properties": {}}, "caveats": ["The barriers rest on the dipoles of the film's faces, which the potential and the assumed amount of hydrogen set, and the standard errors leave that out. The potential feels no long-range field, and nothing keeps a film unpolarised. So a stack's barriers are for the film's middle, between faces whose own can differ by 2 eV. An insulator that is grown on a sheet may meet it quite differently, and its screening of the sheet's gap isn't included.", "A stack has a gap if r²SCAN gives it over 0.3 eV at its one k-point. The others are averaged in, and the mean is unsound if they are the majority.", "By our own rule, a cell is partly crystallised if its cations' strongest Bragg peak is over half a perfect crystal's. Glassy ones have 0.15 to 0.4 of it, and some lie between.", "The hybrid's gaps of these glasses can miss those of real films by about 2 eV either way. Silica's is 9.9 eV against a measured 8.9 (Afanas'ev and Stesmans, 2000).", "The quick quench leaves defects in some films, such as molecules of water, or silicon with under four anions."], "against_photoemission": "This very pair wasn't compared. In the check's ZrO₂ on monolayer MoS₂, the barrier for holes is 1.51 eV below one group's measured value. In the check's ZrO₂ on multilayer MoS₂, the barrier for holes is 0.23 eV above one group's measured value. Those two groups' measurements conflict by about 1.7 eV, once the calculated change with thickness is allowed for. This design may miss by another amount.", "this_stack": {"electron_barrier_ev": 1.498, "hole_barrier_ev": 2.113, "r2scan_gap_at_one_k_point_ev": 2.135}, "mean_of_all_stacks": {"electron_barrier_ev": 1.782, "hole_barrier_ev": 1.828, "percent_with_a_gap": 100.0}, "partly_crystallised": false, "strongest_bragg_peak_of_the_cations": 0.246, "closest_pair_across_without_hydrogen": {"atoms": "S–O", "angstrom": 2.87}, "hydrogens_on_no_anion": 0, "oxygens_with_two_or_more_hydrogens": 0, "silicons_with_under_four_anions": 0, "quench_ps": 14.1, "structure_from_learned_potential": {"lattice_angstrom": [[11.0, 0.0, 0.0], [-5.5, 9.526, 0.0], [0.0, 0.0, 25.585]], "sites_fractional": [["Mo", 0.1644, 0.6657, 0.0635], ["S", 0.8317, 0.3338, 0.0038], ["S", 0.8327, 0.3348, 0.125], ["Mo", 0.3321, 0.0007, 0.0639], ["S", 0.9986, 0.667, 0.0029], ["S", 0.999, 0.6673, 0.1246], ["Mo", 0.1659, 0.1677, 0.0641], ["S", 0.832, 0.8333, 0.0031], ["S", 0.8321, 0.8337, 0.1245], ["Mo", 0.3327, 0.5001, 0.064], ["S", 0.9994, 0.1672, 0.0032], ["S", 0.9987, 0.1669, 0.1247], ["Mo", 0.5005, 0.8334, 0.0643], ["S", 0.166, 0.4999, 0.0032], ["S", 0.166, 0.5008, 0.1246], ["Mo", 0.4991, 0.3345, 0.0638], ["S", 0.1656, 0.0017, 0.0035], ["S", 0.1657, 0.0008, 0.1248], ["Mo", 0.6656, 0.6663, 0.0639], ["S", 0.3323, 0.3338, 0.0032], ["S", 0.3327, 0.3343, 0.1247], ["Mo", 0.8327, 0.0004, 0.0637], ["S", 0.4994, 0.6666, 0.0033], ["S", 0.4994, 0.6665, 0.1249], ["Mo", 0.6659, 0.1668, 0.0643], ["S", 0.3338, 0.8333, 0.0039], ["S", 0.3311, 0.832, 0.124], ["Mo", 0.8321, 0.5008, 0.064], ["S", 0.4993, 0.1672, 0.0033], ["S", 0.4992, 0.1688, 0.1242], ["Mo", 0.9989, 0.8337, 0.0638], ["S", 0.6658, 0.5004, 0.0031], ["S", 0.6656, 0.5005, 0.1247], ["Mo", 0.999, 0.3336, 0.0641], ["S", 0.666, 0.0005, 0.0033], ["S", 0.6672, 0.0007, 0.1247], ["Si", 0.7501, 0.5493, 0.6469], ["Zr", 0.4601, 0.4906, 0.3881], ["O", 0.2961, 0.802, 0.4749], ["Zr", 0.9762, 0.0079, 0.5519], ["O", 0.3587, 0.9933, 0.5405], ["O", 0.3044, 0.4122, 0.3261], ["O", 0.8625, 0.3422, 0.6961], ["O", 0.2786, 0.2128, 0.7188], ["O", 0.6744, 0.0552, 0.6981], ["O", 0.7919, 0.9038, 0.4069], ["O", 0.022, 0.7844, 0.7502], ["Zr", 0.9492, 0.4529, 0.8272], ["O", 0.4407, 0.2936, 0.5651], ["O", 0.5439, 0.4446, 0.7781], ["Zr", 0.418, 0.1682, 0.3717], ["O", 0.702, 0.0563, 0.3547], ["O", 0.5411, 0.6663, 0.4356], ["Zr", 0.8162, 0.2543, 0.525], ["O", 0.0311, 0.6996, 0.5001], ["O", 0.8665, 0.4868, 0.3685], ["Zr", 0.3476, 0.7191, 0.6642], ["Zr", 0.0271, 0.609, 0.5678], ["O", 0.6675, 0.6293, 0.6296], ["Zr", 0.5719, 0.3744, 0.5113], ["O", 0.2792, 0.7564, 0.805], ["O", 0.3431, 0.5624, 0.6156], ["Zr", 0.1722, 0.4947, 0.3504], ["O", 0.3958, 0.5998, 0.8278], ["O", 0.2255, 0.1255, 0.3661], ["O", 0.0016, 0.4244, 0.6065], ["O", 0.1425, 0.5343, 0.5269], ["O", 0.2647, 0.4537, 0.4237], ["O", 0.6229, 0.5799, 0.5226], ["Zr", 0.8887, 0.4101, 0.2966], ["O", 0.7699, 0.849, 0.5431], ["Zr", 0.51, 0.9885, 0.4898], ["Zr", 0.1785, 0.9075, 0.4911], ["O", 0.3664, 0.692, 0.3563], ["Zr", 0.2067, 0.2739, 0.4706], ["Zr", 0.3021, 0.0978, 0.5899], ["O", 0.1765, 0.1993, 0.6037], ["O", 0.936, 0.0175, 0.7304], ["O", 0.4784, 0.7622, 0.5257], ["O", 0.6136, 0.2109, 0.5041], ["O", 0.0944, 0.5356, 0.2879], ["O", 0.0241, 0.2235, 0.5286], ["Zr", 0.1696, 0.3859, 0.5833], ["O", 0.5724, 0.2533, 0.7261], ["O", 0.5162, 0.2112, 0.2949], ["O", 0.7436, 0.5337, 0.7105], ["O", 0.0238, 0.9282, 0.8364], ["O", 0.9216, 0.6492, 0.6321], ["O", 0.7281, 0.7279, 0.8233], ["Zr", 0.1043, 0.7795, 0.6791], ["Zr", 0.3643, 0.0921, 0.7153], ["Zr", 0.0222, 0.9561, 0.3922], ["O", 0.0104, 0.6378, 0.8538], ["Si", 0.6584, 0.4082, 0.754], ["O", 0.9021, 0.3345, 0.449], ["Zr", 0.309, 0.8304, 0.3914], ["O", 0.7683, 0.4107, 0.7952], ["O", 0.3094, 0.8678, 0.7016], ["O", 0.9147, 0.0141, 0.6282], ["O", 0.6943, 0.7797, 0.729], ["Zr", 0.9356, 0.5361, 0.4437], ["O", 0.2021, 0.1106, 0.5046], ["Zr", 0.7402, 0.9345, 0.6759], ["O", 0.0995, 0.3324, 0.6711], ["Zr", 0.7736, 0.6025, 0.3421], ["O", 0.3046, 0.0303, 0.7931], ["O", 0.6113, 0.6482, 0.3417], ["O", 0.0922, 0.9172, 0.5678], ["O", 0.7682, 0.2273, 0.2625], ["Zr", 0.5537, 0.6271, 0.7826], ["O", 0.5521, 0.8118, 0.6361], ["O", 0.4052, 0.9853, 0.3378], ["O", 0.6982, 0.3989, 0.6205], ["O", 0.5067, 0.8867, 0.4219], ["O", 0.9222, 0.8067, 0.3402], ["O", 0.3767, 0.6448, 0.7343], ["Zr", 0.5505, 0.6698, 0.5786], ["O", 0.4228, 0.3362, 0.4511], ["Zr", 0.6755, 0.2153, 0.6554], ["O", 0.1746, 0.9915, 0.6648], ["O", 0.7386, 0.155, 0.5926], ["O", 0.1162, 0.5828, 0.6913], ["O", 0.0366, 0.1513, 0.4206], ["O", 0.4826, 0.9808, 0.2195], ["O", 0.4536, 0.1157, 0.6418], ["Si", 0.0153, 0.4214, 0.6725], ["Zr", 0.3147, 0.621, 0.4801], ["Zr", 0.746, 0.7526, 0.4709], ["O", 0.1394, 0.8654, 0.4106], ["O", 0.976, 0.3159, 0.3518], ["Zr", 0.8824, 0.8416, 0.7741], ["O", 0.7897, 0.6134, 0.4334], ["O", 0.7878, 0.5151, 0.2774], ["O", 0.1374, 0.6055, 0.4113], ["O", 0.9107, 0.3184, 0.8821], ["Zr", 0.6025, 0.8282, 0.3671], ["O", 0.31, 0.4433, 0.5228], ["O", 0.1268, 0.4834, 0.7918], ["O", 0.1993, 0.7374, 0.6112], ["Zr", 0.8573, 0.1557, 0.4074], ["Zr", 0.1608, 0.8291, 0.8325], ["Si", 0.2848, 0.6165, 0.7907], ["O", 0.7338, 0.0752, 0.4785], ["O", 0.5876, 0.8676, 0.2869], ["O", 0.8364, 0.4553, 0.5214], ["Zr", 0.5888, 0.0652, 0.2848], ["O", 0.9681, 0.9011, 0.4727], ["O", 0.4016, 0.049, 0.4367], ["Zr", 0.0995, 0.1441, 0.6811], ["O", 0.5603, 0.3895, 0.3664], ["O", 0.2399, 0.9138, 0.8995], ["H", 0.4316, 0.0222, 0.2046], ["H", 0.5212, 0.7929, 0.2649], ["H", 0.2584, 0.3104, 0.3244], ["H", 0.5752, 0.3086, 0.2852], ["H", 0.9186, 0.2958, 0.9175], ["H", 0.3079, 0.9101, 0.922], ["H", 0.3017, 0.1044, 0.8122], ["H", 0.9926, 0.9343, 0.8709]]}, "structure_after_r2scan": {"lattice_angstrom": [[11.0, 0.0, 0.0], [-5.5, 9.526, 0.0], [0.0, 0.0, 25.585]], "sites_fractional": [["Mo", 0.1586, 0.6667, 0.0702], ["S", 0.8262, 0.3342, 0.0103], ["S", 0.827, 0.3354, 0.1319], ["Mo", 0.3265, 0.0015, 0.0709], ["S", 0.9926, 0.6682, 0.0094], ["S", 0.9933, 0.6676, 0.1319], ["Mo", 0.1601, 0.1683, 0.0712], ["S", 0.827, 0.8349, 0.0099], ["S", 0.8268, 0.8347, 0.132], ["Mo", 0.3266, 0.5017, 0.071], ["S", 0.9937, 0.168, 0.0099], ["S", 0.9934, 0.1683, 0.1322], ["Mo", 0.4942, 0.835, 0.0711], ["S", 0.1597, 0.5004, 0.0095], ["S", 0.1596, 0.5015, 0.1319], ["Mo", 0.4935, 0.3352, 0.0706], ["S", 0.1597, 0.0019, 0.0101], ["S", 0.1601, 0.0013, 0.1322], ["Mo", 0.6601, 0.6681, 0.0709], ["S", 0.3264, 0.335, 0.0099], ["S", 0.3272, 0.3353, 0.132], ["Mo", 0.8269, 0.0016, 0.0709], ["S", 0.4936, 0.6682, 0.01], ["S", 0.4936, 0.6682, 0.1322], ["Mo", 0.6597, 0.1675, 0.0712], ["S", 0.3275, 0.8345, 0.0103], ["S", 0.3243, 0.8322, 0.131], ["Mo", 0.8265, 0.5019, 0.0707], ["S", 0.4934, 0.1679, 0.0098], ["S", 0.4933, 0.1692, 0.1316], ["Mo", 0.9935, 0.8346, 0.071], ["S", 0.66, 0.5019, 0.0096], ["S", 0.66, 0.5014, 0.1319], ["Mo", 0.9937, 0.3346, 0.0709], ["S", 0.6603, 0.0016, 0.01], ["S", 0.6608, 0.0014, 0.1322], ["Si", 0.7472, 0.544, 0.6431], ["Zr", 0.4795, 0.5036, 0.3812], ["O", 0.2999, 0.7996, 0.4733], ["Zr", 0.9751, 0.0063, 0.5497], ["O", 0.3614, 0.9897, 0.5403], ["O", 0.3272, 0.4338, 0.3184], ["O", 0.8584, 0.3383, 0.6918], ["O", 0.2738, 0.2051, 0.7175], ["O", 0.6697, 0.0507, 0.6955], ["O", 0.8013, 0.9101, 0.404], ["O", 0.0151, 0.7808, 0.7468], ["Zr", 0.9453, 0.4499, 0.8253], ["O", 0.4402, 0.2917, 0.5637], ["O", 0.5417, 0.4427, 0.7752], ["Zr", 0.4427, 0.1846, 0.3779], ["O", 0.706, 0.0652, 0.3544], ["O", 0.5535, 0.6724, 0.4302], ["Zr", 0.8216, 0.2503, 0.5243], ["O", 0.0356, 0.6988, 0.4981], ["O", 0.883, 0.4993, 0.3648], ["Zr", 0.3429, 0.7108, 0.6602], ["Zr", 0.0262, 0.6057, 0.5655], ["O", 0.6663, 0.6261, 0.6268], ["Zr", 0.5933, 0.3777, 0.5176], ["O", 0.2731, 0.7524, 0.8012], ["O", 0.3404, 0.557, 0.6095], ["Zr", 0.1853, 0.5005, 0.3465], ["O", 0.3918, 0.5981, 0.8251], ["O", 0.2508, 0.1522, 0.3809], ["O", 0.9993, 0.4198, 0.6028], ["O", 0.1374, 0.5266, 0.5227], ["O", 0.2813, 0.4562, 0.417], ["O", 0.6249, 0.5801, 0.5195], ["Zr", 0.9002, 0.4175, 0.2934], ["O", 0.7683, 0.847, 0.5409], ["Zr", 0.5148, 0.9845, 0.49], ["Zr", 0.1841, 0.9067, 0.4903], ["O", 0.3756, 0.7017, 0.3534], ["Zr", 0.2395, 0.2679, 0.4572], ["Zr", 0.3015, 0.0959, 0.5875], ["O", 0.1728, 0.1925, 0.601], ["O", 0.9316, 0.0156, 0.7283], ["O", 0.475, 0.751, 0.5211], ["O", 0.6157, 0.207, 0.5033], ["O", 0.1058, 0.5392, 0.2844], ["O", 0.9987, 0.2107, 0.5336], ["Zr", 0.1646, 0.3742, 0.5772], ["O", 0.5675, 0.2471, 0.7244], ["O", 0.5196, 0.2191, 0.2972], ["O", 0.7387, 0.5227, 0.7063], ["O", 0.0224, 0.9257, 0.8347], ["O", 0.9188, 0.644, 0.6295], ["O", 0.7242, 0.7259, 0.8212], ["Zr", 0.1005, 0.7746, 0.6772], ["Zr", 0.3596, 0.0849, 0.7138], ["Zr", 0.0259, 0.9591, 0.3929], ["O", 0.0051, 0.6359, 0.8502], ["Si", 0.6538, 0.4026, 0.7514], ["O", 0.8981, 0.3345, 0.4467], ["Zr", 0.3176, 0.8369, 0.3911], ["O", 0.7639, 0.4062, 0.7929], ["O", 0.3051, 0.8605, 0.6986], ["O", 0.9119, 0.0055, 0.6266], ["O", 0.6923, 0.7751, 0.7265], ["Zr", 0.9419, 0.5382, 0.4413], ["O", 0.2059, 0.1105, 0.5036], ["Zr", 0.7375, 0.9303, 0.6736], ["O", 0.0951, 0.325, 0.6674], ["Zr", 0.7898, 0.6144, 0.3381], ["O", 0.301, 0.026, 0.7919], ["O", 0.6268, 0.6614, 0.3363], ["O", 0.0938, 0.9152, 0.5657], ["O", 0.7704, 0.2336, 0.2618], ["Zr", 0.5503, 0.6247, 0.7804], ["O", 0.5494, 0.8065, 0.6334], ["O", 0.4156, 0.9981, 0.3403], ["O", 0.6933, 0.3958, 0.6133], ["O", 0.5149, 0.8911, 0.4207], ["O", 0.9374, 0.8193, 0.3373], ["O", 0.3704, 0.6383, 0.7311], ["Zr", 0.5508, 0.6686, 0.5753], ["O", 0.4533, 0.3388, 0.4478], ["Zr", 0.6701, 0.2087, 0.653], ["O", 0.1712, 0.986, 0.6629], ["O", 0.7268, 0.1462, 0.59], ["O", 0.1134, 0.5762, 0.6878], ["O", 0.0424, 0.1539, 0.4196], ["O", 0.4663, 0.9817, 0.2238], ["O", 0.4504, 0.1128, 0.6404], ["Si", 0.0123, 0.4151, 0.6685], ["Zr", 0.307, 0.6098, 0.4758], ["Zr", 0.7494, 0.7529, 0.4686], ["O", 0.1461, 0.8702, 0.4095], ["O", 0.9877, 0.3228, 0.3498], ["Zr", 0.8797, 0.8407, 0.7728], ["O", 0.8044, 0.624, 0.4303], ["O", 0.806, 0.5285, 0.2736], ["O", 0.1476, 0.6032, 0.4108], ["O", 0.9086, 0.3231, 0.8833], ["Zr", 0.611, 0.8365, 0.3645], ["O", 0.2975, 0.4234, 0.5149], ["O", 0.1222, 0.4783, 0.7896], ["O", 0.1973, 0.7319, 0.6087], ["Zr", 0.8645, 0.1606, 0.4057], ["Zr", 0.1595, 0.8269, 0.8325], ["Si", 0.2797, 0.6127, 0.7876], ["O", 0.739, 0.0745, 0.4766], ["O", 0.6014, 0.8801, 0.2845], ["O", 0.8365, 0.4544, 0.5197], ["Zr", 0.5914, 0.0726, 0.285], ["O", 0.971, 0.9015, 0.4718], ["O", 0.4053, 0.0459, 0.4386], ["Zr", 0.0957, 0.1376, 0.6788], ["O", 0.5849, 0.408, 0.3627], ["O", 0.2386, 0.9015, 0.8997], ["H", 0.3823, 0.9879, 0.2211], ["H", 0.5403, 0.8059, 0.2611], ["H", 0.2892, 0.3396, 0.3048], ["H", 0.5759, 0.3152, 0.2856], ["H", 0.8739, 0.3076, 0.9186], ["H", 0.2858, 0.8896, 0.9293], ["H", 0.2992, 0.1019, 0.8103], ["H", 0.9959, 0.937, 0.8695]]}, "definitions": "The barrier for holes is the channel's valence edge less the insulator's, and that for electrons is the insulator's conduction edge less the channel's. By our own rule, the glass's valence edge passes over one filled level for every 20 anions, which in oxides usually puts it 0.2 to 0.7 eV under the highest, and with nitrogen can put it further. Its conduction edge passes over up to as many empty levels that are spread over fewer than ten atoms.", "run_times": ["r²SCAN and HSE06 on the channel in our DFT code, 2 runs (3 to 12 atoms): 8 to 30 s each on 16 vCPUs (AMD EPYC, Intel Xeon).", "melt, quench and vibrations of the glass with PET-MAD, 6 runs (99 atoms): 1,009 to 1,249 s each on 4 vCPUs (Intel Xeon).", "r²SCAN relaxation of the glass in our DFT code, 6 runs (99 atoms): 98 to 351 s each on 16 vCPUs (AMD EPYC, Intel Xeon).", "levels of the glass in our DFT code, once with HSE06 and twice with dielectric-dependent PBE0, 6 runs (99 atoms): 183 to 368 s each on 16 vCPUs (AMD EPYC).", "melt and quench of the film with PET-MAD, 16 runs (123 atoms): 1,449 to 3,021 s each on 4 vCPUs (AMD EPYC).", "relaxation of the sheet on the film with PET-MAD and D3, 16 runs (159 atoms): 525 to 698 s each on 4 vCPUs (AMD EPYC).", "r²SCAN+rVV10 relaxation of the stack in our DFT code, 16 runs (159 atoms): 65 to 202 s each on 16 vCPUs (AMD EPYC, Intel Xeon)."]}